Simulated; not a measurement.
{"formula": "Sr2P2S6", "space_group": "P2_1/c", "property": "Bader charges", "method": {"name": "r²SCAN, with Bader's analysis of the density", "program": "our DFT code", "known_error": "In our tests on over 100 crystals, our DFT code's and VASP's mean charges of an element differed by 0.01 e in the median, and by about 0.3 e at most, in perchlorates, where our DFT code's match a calculation with all the electrons."}, "notes": ["A Bader charge is not an oxidation state: in a salt it's usually smaller, and in an alloy it also counts how the atoms share the space.", "Our own script averages the atoms' charges, and gives any maximum of the density on a bond between two like atoms of a non-metal or metalloid to those atoms.", "The remaining notes are on the crystal's structure and ground state.", "The gap in r²SCAN is typically 20 to 30% too narrow, by our tests."], "structure": {"cell": {"a": 6.718, "b": 7.63, "c": 11.441, "beta": 124.26}, "sites": [["Sr", "4e", 0.2092, 0.1133, 0.2493], ["P", "4e", 0.1285, 0.6071, 0.0655], ["S", "4e", 0.0894, 0.2024, 0.9415], ["S", "4e", 0.2794, 0.688, 0.9633], ["S", "4e", 0.3602, 0.5037, 0.2588]], "relaxed_in": "r²SCAN", "starting_structure": "a calculated one from the Materials Project"}, "values": {"mean_charges_e": {"Sr": 1.59, "P": 1.35, "S": -0.98}, "mean_basin_volumes_Å3": {"Sr": 19.1, "P": 10.8, "S": 30.4}}, "ground_state": {"method": "r²SCAN", "program": "our DFT code", "energy_above_hull_meV_per_atom": 0, "magnetic_order": "none"}, "run_times": {"this_property": ["Our DFT code, r²SCAN single point with Bader charges (20 atoms, 90 k-points): 16 s on 16 vCPUs (Intel Xeon)."]}}